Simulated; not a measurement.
{"formula": "Fe3Al2Si4", "space_group": "Cmcm", "property": "lattice thermal conductivity", "of": {"temperature_K": 600}, "method": {"name": "the phonons' Boltzmann equation with three-phonon, four-phonon and isotope scattering but none by electrons, and wave-like tunnelling between branches, on forces from r²SCAN", "program": "The DFT code, phono3py 4.13 and FourPhonon 1.3, with our own scripts for the force constants", "known_error": "In our test on six metals, against the lattice's part in published calculations that have the electrons' scattering, three came within 15% and three were about 2 to 4 times too high, and four carbides and nitrides that we checked for their high values were 4 to 9 times too high."}, "notes": ["The conductivity is a mean over directions, for the perfect lattice as it is at 0 K, whether or not that survives to this temperature.", "The force constants were fitted to the forces in 78 randomly displaced supercells, without the long-range forces of Born charges, which need a gap.", "In r²SCAN the crystal has no gap, or one of under 0.1 eV. Heat that electrons carry, which is most of a good metal's, is left out, and so is their scattering of phonons. In our test, InAs, InSb and black phosphorus, whose calculated gaps are under 0.1 eV, came within 13% of their measured conductivities. Cu, TiC and θ-TaN came within 15% of the lattice's part in published calculations that have that scattering, but W was 4 times as high. Al was about 2 to 3.5 times as high as published even without it. TiN, HfN, TaC and NbC, which were checked for their high values, were 4 to 9 times as high as published lattice parts.", "The strongest bonds set the cubic forces' share, which says little of a loosely held atom.", "The carriers' medians are weighted by the heat that each mode carries, and that of the free path needn't be the product of the other two. These medians follow whichever modes still carry the heat, so more scattering can raise them.", "Branches are counted from the lowest at each wavevector.", "The phonons' mesh has 390 wavevectors, and a listed mode's share of the heat is that of all its equivalent wavevectors together. The modes nearest Γ also stand for the longer waves that the mesh misses, so their shares, and those of the lowest frequencies, depend on the mesh.", "Tunnelling between branches is in the conductivity, and is left out of the shares of the heat and of the medians. Tunnelling isn't calculated again for any figure in grains, with one isotope or without four-phonon scattering.", "The grains' walls are taken to scatter every phonon.", "The heat capacity and the diffusivity too are the vibrations' alone.", "The supercells' electrons are smeared by 0.2 eV, which weakens any anomaly that comes from the Fermi surface.", "Wavevectors q are in the reciprocal axes of the conventional cell.", "The remaining notes are on the crystal's structure and ground state.", "r²SCAN puts the magnetic metals Cr, Fe and Co too low in energy beside many of their compounds, so one that has been made can seem unstable, most of all where that element is among its competing phases."], "values": {"conductivity_W_per_m_K": 4.2, "conductivity_by_axis_W_per_m_K": {"a": 4.9, "b": 3.5, "c": 4.2}, "isotopically_pure_conductivity_W_per_m_K": 4.2, "conductivity_in_100_nm_grains_W_per_m_K": 3.6, "lattice_thermal_diffusivity_mm2_per_s": 1.3, "isochoric_heat_capacity_MJ_per_m3_K": 3.24, "heat_carriers": {"median_free_path_nm": 9.8, "median_speed_km_per_s": 4.2, "median_lifetime_ps": 2.3, "percent_of_heat_capacity_that_carries_half_the_heat": 1.0}, "frequency_below_which_heat_is_carried_cm-1": {"50%": 106, "90%": 290}, "percent_of_heat_by_frequency_cm-1": {"0 to 100": 46, "100 to 150": 20, "150 to 200": 11, "200 to 250": 8, "250 to 300": 7, "300 to 350": 5, "over 350": 4}, "percent_of_heat_by_branch": {"1": 16, "2": 18, "3": 23, "4": 6, "5": 6, "6": 2, "7 to 54": 29}, "modes_that_carry_the_most_heat": [{"branch": 3, "at": "q = (0, 0, 1/5)", "equivalent_wavevectors": 2, "frequency_cm-1": 57, "speed_km_per_s": 8.3, "lifetime_ps": 14, "percent_of_heat": 3.9}, {"branch": 3, "at": "q = (1/13, 0, 0)", "equivalent_wavevectors": 2, "frequency_cm-1": 61, "speed_km_per_s": 8.5, "lifetime_ps": 11, "percent_of_heat": 3.4}, {"branch": 3, "at": "q = (0, 1/3, 0)", "equivalent_wavevectors": 2, "frequency_cm-1": 75, "speed_km_per_s": 8.0, "lifetime_ps": 7.8, "percent_of_heat": 3.1}, {"branch": 3, "at": "q = (0, 1/3, 1/5)", "equivalent_wavevectors": 4, "frequency_cm-1": 88, "speed_km_per_s": 7.2, "lifetime_ps": 5.1, "percent_of_heat": 2.5}, {"branch": 3, "at": "q = (1/13, 1/3, 0)", "equivalent_wavevectors": 4, "frequency_cm-1": 95, "speed_km_per_s": 7.7, "lifetime_ps": 4.0, "percent_of_heat": 2.2}, {"branch": 3, "at": "q = (1/13, 1/3, 1/5)", "equivalent_wavevectors": 8, "frequency_cm-1": 105, "speed_km_per_s": 6.9, "lifetime_ps": 2.6, "percent_of_heat": 2.0}, {"branch": 3, "at": "q = (1/13, 0, 1/5)", "equivalent_wavevectors": 4, "frequency_cm-1": 81, "speed_km_per_s": 7.9, "lifetime_ps": 3.7, "percent_of_heat": 1.8}, {"branch": 2, "at": "q = (1/13, 1/3, 1/5)", "equivalent_wavevectors": 8, "frequency_cm-1": 68, "speed_km_per_s": 5.0, "lifetime_ps": 4.6, "percent_of_heat": 1.8}], "heat_capacity_weighted_anharmonic_linewidth_percent_of_frequency": 2.1, "cubic_forces_at_classical_thermal_displacements_percent_of_harmonic": 19, "four_phonon_percent_of_heat_carrying_phonons_scattering": 8, "tunnelling_percent_of_conductivity": 15}, "structure": {"cell": {"a": 3.626, "b": 12.121, "c": 9.977}, "sites": [["Fe", "4c", 0, 0.1471, 0.25], ["Fe", "8f", 0, 0.35, 0.1258], ["Al", "8f", 0, 0.4425, 0.6097], ["Si", "4c", 0, 0.7585, 0.25], ["Si", "4c", 0, 0.9539, 0.25], ["Si", "8f", 0, 0.1809, 0.0134]], "relaxed_in": "r²SCAN", "starting_structure": "a measured one from the Crystallography Open Database"}, "ground_state": {"method": "r²SCAN", "program": "dft", "energy_above_hull_meV_per_atom": 26, "magnetic_order": "none"}, "notes_on_the_results": {"notes": ["The conductivity would be 8% higher without four-phonon scattering, and unchanged in the relaxation-time approximation.", "Our own correction for the longest sound waves, which phono3py's mesh samples poorly, gives 12% of the conductivity.", "A separate calculation of its harmonic spectrum, by frozen waves, found no imaginary mode at its own wavevectors."]}, "run_times": {"this_property": ["Drawing of randomly displaced supercells: 2 s on 4 vCPUs (Intel Xeon).", "r²SCAN single point, 82 runs: from 32 s (54 atoms, 3×3×3 k-mesh) to 10 min (90 atoms, 28 k-points) on 16 vCPUs, summing to 2.4 h.", "phono3py and FourPhonon, phonon Boltzmann transport with three-phonon scattering and randomly sampled four-phonon processes, after a fit of force constants to given forces (18 atoms, 390 three-phonon q-points): 4.8 min on 16 vCPUs (AMD EPYC).", "Together these used 40 vCPU-hours."]}}